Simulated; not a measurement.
{"formula": "Cs2ZnGe3Te8", "space_group": "P2_12_12_1", "property": "relaxed structure and ground state", "method": {"name": "optB88-vdW", "program": "VASP 6.6.1", "in_general": "The crystal is relaxed with density functional theory in VASP, a plane-wave PAW code, using optB88-vdW, a nonlocal van der Waals functional, with spin. DFT starts from a learned potential's guess (PET-MAD or PET-OMat) where that lies near the starting structure, and from the starting structure too where the guess goes far. A few collinear magnetic orders are tried wherever a moment survives, and the relaxation keeps the starting symmetry unless such an order lowers it. All this is at 0 K, for perfectly ordered crystals, without zero-point energy, spin–orbit coupling or a Hubbard U. VASP gives the energies, forces and stresses, and our own optimiser moves the atoms and the cell, with the stress corrected for the finite cutoff.", "caveats": ["Spin–orbit coupling, which is left out, may narrow or close this gap. In our tests on 257 tellurides, pooled over methods from PBE and r²SCAN to hybrids and G₀W₀, it took 0.2 eV off the gap in the median, and up to 0.6."]}, "values": {"volume_Å3_per_atom": 36.7, "density_g_per_cm3": 5.07, "formation_energy_eV_per_atom": -0.421, "band_gap_eV": 0.36, "least_direct_gap_eV": 0.38, "magnetic_order": "none"}, "structure": {"cell": {"a": 8.225, "b": 13.17, "c": 18.971}, "sites": [["Cs", "4a", 0.2493, 0.1102, 0.4506], ["Cs", "4a", 0.2343, 0.819, 0.3487], ["Zn", "4a", 0.0133, 0.0019, 0.1558], ["Ge", "4a", 0.0014, 0.5109, 0.8488], ["Ge", "4a", 0.229, 0.5733, 0.5195], ["Ge", "4a", 0.2464, 0.561, 0.1745], ["Te", "4a", 0.0081, 0.8775, 0.5442], ["Te", "4a", 0.0133, 0.8794, 0.759], ["Te", "4a", 0.0264, 0.1203, 0.2712], ["Te", "4a", 0.0382, 0.1272, 0.0443], ["Te", "4a", 0.2357, 0.3729, 0.5415], ["Te", "4a", 0.2396, 0.3739, 0.3422], ["Te", "4a", 0.2449, 0.1363, 0.6523], ["Te", "4a", 0.2605, 0.3613, 0.1532]], "relaxed_in": "optB88-vdW", "starting_structure": "a measured one from the Crystallography Open Database", "before_relaxation": {"space_group": "P2_12_12_1", "cell": {"a": 8.134, "b": 13.114, "c": 18.826}, "sites": [["Cs", "4a", 0.2474, 0.1158, 0.4498], ["Cs", "4a", 0.2467, 0.8198, 0.3487], ["Zn", "4a", 0.0118, 0.0002, 0.1543], ["Ge", "4a", 0.004, 0.5141, 0.847], ["Ge", "4a", 0.2366, 0.57, 0.517], ["Ge", "4a", 0.2428, 0.5558, 0.1761], ["Te", "4a", 0.0087, 0.8841, 0.5472], ["Te", "4a", 0.0134, 0.8905, 0.7621], ["Te", "4a", 0.0201, 0.1203, 0.268], ["Te", "4a", 0.0296, 0.1245, 0.0426], ["Te", "4a", 0.2394, 0.3754, 0.5457], ["Te", "4a", 0.2402, 0.3736, 0.3427], ["Te", "4a", 0.2434, 0.1342, 0.6518], ["Te", "4a", 0.2457, 0.3614, 0.1473]]}}, "measured": ["Measured at an unlisted temperature: a = 8.134 Å, b = 13.114 Å and c = 18.826 Å (Morris et al., Chemistry of Materials, 2013; COD 4001808). The relaxed volume is 2.3% larger. In the measured cell, the relaxed fractional coordinates put every atom within 0.17 Å of its measured place."], "notes_on_the_results": {"notes": ["Relaxed Cs₂ZnGe₃Te₈: space group P2_12_12_1, 56 atoms in the primitive cell, 36.70 Å³ per atom, 5.07 g/cm³", "Neighbours: Cs1 has 9 Te at 3.84 to 4.23 Å. Cs2 has 10 Te at 3.78 to 4.56 Å, 1 Cs at 4.30 Å and 1 Ge at 4.58 Å [1 more Te at 4.79 Å]. Zn has 4 Te (1 at 2.68, 2 at 2.69 and 1 at 2.70 Å) [ZnTe₄ tetrahedron, angles 99 to 117°]. Ge1, Ge2 and Ge3 have 4 Te at 2.59 to 2.69 Å [GeTe₄ tetrahedron, angles 99 to 117°]. Te1 and Te5 have 2 Ge at 2.67 to 2.69 Å (80 to 99° apart) and 3 Cs at 3.87 to 4.23 Å. Te2 and Te8 have 2 Ge at 2.65 to 2.68 Å (80 to 98° apart) and 2 Cs at 4.03 to 4.19 Å. Te3 and Te4 have 1 Ge at 2.59 to 2.61 Å, 1 Zn at 2.69 Å (Ge–Te–Zn 97 to 98°) and 3 Cs at 3.87 to 4.56 Å. Te6 has 1 Ge at 2.62 Å, 1 Zn at 2.68 Å (Ge–Te–Zn 105°) and 1 Cs at 4.04 Å. Te7 has 1 Ge at 2.61 Å, 1 Zn at 2.70 Å (Ge–Te–Zn 98°) and 2 Cs at 3.78 and 3.84 Å. The shortest Ge–Ge distance is 3.44 Å and Zn–Ge 3.94 Å.", "Formation energy: −0.421 eV per atom, from bcc Cs (space group Im-3m), hcp Zn (space group P6_3/mmc), Ge (space group Fd-3m) and trigonal Te (space group P3_121).", "Magnetism: no moments survive from a start with parallel spins.", "Band gap (optB88-vdW): 0.36 eV, indirect, from Γ to a point near k = (0, 0.33, 0). At their nearest, the two edges' k-points lie 0.16 Å⁻¹ apart. The least direct gap is 0.38 eV, at a point near k = (0, 0.22, 0). Spin–orbit coupling, which is left out, may narrow or close this gap. In our tests on 257 tellurides, pooled over methods from PBE and r²SCAN to hybrids and G₀W₀, it took 0.2 eV off the gap in the median, and up to 0.6. Here k is in the reciprocal axes of the conventional cell."]}, "run_times": {"this_calculation": ["The learned potential PET-MAD, first guess at the structure, which DFT may not use (56 atoms): 23 s on 4 vCPUs (AMD EPYC).", "VASP, optB88-vdW single point, 2 runs (56 atoms): 13 min (4 k-points, spin-polarised, light settings) and 50 min (16 k-points) on 32 vCPUs (AMD EPYC).", "The learned potential PET-OMat, finite-difference Hessian to precondition DFT's relaxation, 2 runs (56 atoms): 21 to 24 s each on 4 vCPUs (AMD EPYC).", "VASP, optB88-vdW relaxation, 2 runs (56 atoms, 9 steps): 99 min (12 k-points) and 1.7 h (6 k-points) on 32 vCPUs (AMD EPYC).", "VASP, optB88-vdW single point with band energies (56 atoms, 12 k-points, bands at 51 k-points): 84 min on 32 vCPUs (AMD EPYC).", "Together these used 186 vCPU-hours."]}}